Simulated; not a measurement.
{"fragment": "cyclo[CCCH2CH2CCHCH2CH]", "formula": "C8H8", "face": "Ir(111)", "about": "Part of a network of reactions for the thermal atomic layer deposition of Ir on itself. The slab was cut from the crystal at rev-vdW-DF2's lattice (a = 3.859 Å), and is 11.1 Å thick, with its lowest 67% of atoms held. In rev-vdW-DF2's tests of this slab with Cl, CO and an adatom, a finer k-mesh than the energies' moved an energy of adsorption by up to 0.02 eV (1.0%), a wider cell (where the site was the same) by 0.05 eV (2.3%), and more held layers by 0.06 eV (2.9%), where the percentages are of those energies' mean size.", "method": "Plane-wave PAW DFT. rev-vdW-DF2 made the structures and vibrations, from starts that learned potentials proposed, and r²SCAN+rVV10, optB88-vdW and RPBE are single points on those structures. optB88-vdW is close kin to rev-vdW-DF2, so their agreement shows little, and RPBE has no dispersion, so it binds large fragments too weakly. A star marks what is adsorbed. Each fragment is alone in its cell on a clean face, where a film that grows is crowded and rough. Energies are electronic, with no zero-point energy unless they say so. The slab is Ir96, with its lowest 64 atoms held, in a cell of 1.03 nm² by 27.5 Å, with a dipole correction. Its k-mesh is 2×2 shifted for structures and 3×3 shifted for energies, which are extrapolated from a Gaussian smearing of 0.2 eV. Each energy had a search for lower electronic states. rev-vdW-DF2's also tested for a magnet, and the other methods have spin only where it found one. Free molecules and solids were relaxed in rev-vdW-DF2 too, in cells and meshes of their own, and each method has one cutoff for them and the slab. Atoms count as bonded within 1.22 times the sum of their covalent radii plus 0.1 Å, and hollows of different stacking aren't told apart. Wavenumbers are with the slab held still, so by the reduced mass the stretch of a bond to one of its atoms is too low, by up to about half where that atom is much the lighter.", "search": "The learned potential PET-MAD relaxed 112 starts, which were made by docking it at random sites. It then tried 96 changes to the lowest. Another learned potential relaxed 144 more starts. DFT relaxed 2 of the proposed structures.", "known_errors": ["Against 9 binding energies of H, O and small molecules on Ru, Rh and Ir, derived from measurements, the mean absolute error was 0.33 eV (29% of the mean size) in rev-vdW-DF2, 0.49 (43%) in r²SCAN+rVV10, 0.33 (29%) in optB88-vdW and 0.29 (25%) in RPBE. In rev-vdW-DF2, all of them were too strong. RPBE's error is mostly that of NH₃ and two alkanes, which it binds too weakly or not at all. In rev-vdW-DF2, 7 differences between them of over 0.2 eV (0.61 on average) were 25% off, and 100% had the right sign. So rev-vdW-DF2 missed our pass mark (0.2 eV and 25%, with differences under 50% off and 85% right in sign). Trends between faces are barely tested. No measured case had a halogen, a precursor or a large ligand, or was on Mo or a compound.", "A random 75 early fragments were searched again, about three times as hard and from another seed. In rev-vdW-DF2 that found a state over 0.1 eV lower (3% of a mean formation energy) in 6 of them, by at most 0.8 eV. The larger ones among them had had about 50 to 65 starts on PET-MAD, where later ones have 112."], "first_starts_that_became_something_else_on_PET-MAD": {"[C]1[CH2][CH2][C]2[CH][CH2][CH][C]12*": 8, "[C]1[CH][CH2][CH][C]2[CH2][CH2][C]12*": 4, "cyclo[CCCH2CH2CCCH2CH]* + H*": 3, "cyclo[CCCCH2CH2CCHCH2]* + H*": 3}, "formation_energy_eV": {"reaction": "8 CH4(g) → cyclo[CCCH2CH2CCHCH2CH]* + 12 H2(g)", "rev-vdW-DF2": 6.54, "r²SCAN+rVV10": 7.27, "optB88-vdW": 6.76, "RPBE": 9.64, "range": "3.10 eV, 41% of their mean size (0.73 eV without RPBE)", "signs": "agree"}, "in_rev-vdW-DF2": {"bonded": "C to 2 Ir (×3); C to 1 Ir (×2)", "bonds_to_the_slab_Å": {"C1–Ir(s)": [2.02, 2.19], "C2–Ir(s)": [2.08, 2.17], "C9–Ir(s)": [2.06, 2.13], "C10–Ir(s)": [2.14], "C15–Ir(s)": [2.18]}, "own_bonds_Å": {"C1–C2": 1.43, "C2–C3": 1.52, "C3–C6": 1.55, "C6–C9": 1.53, "C9–C10": 1.49, "C10–C12": 1.53, "C1–C15": 1.48, "C12–C15": 1.53}, "bader_charge_e": -0.48, "bader_charges_e": {"C1": -0.23, "C2": -0.17, "C3": 0.05, "C6": 0.03, "C9": -0.21, "C10": -0.08, "C12": 0.05, "C15": -0.07}, "work_function_eV": {"clean": 5.75, "with_it": 4.59}, "d_band_centre_of_the_bonded_atoms_when_clean_eV": -2.13, "largest_move_of_a_slab_atom_Å": 0.19, "wavenumbers_cm-1": "153 169 212 229 264 299 346 396 410 443 457 522 562 632 683 697 770 808 848 868 890 921 952 977 988 1013 1068 1087 1150 1166 1171 1192 1248 1265 1276 1294 1324 1400 1404 1436 2842 2888 2916 2930 2950 2967 2979 3000", "structure_Å": "C1 0.00 0.00 1.59; C2 -0.63 -1.27 1.75; C3 -1.47 -1.58 2.98; H4 -1.47 -2.66 3.19; H5 -1.01 -1.08 3.85; C6 -2.93 -1.09 2.76; H7 -3.38 -0.74 3.70; H8 -3.53 -1.95 2.42; C9 -3.02 0.01 1.70; C10 -2.80 1.44 2.07; H11 -3.66 1.86 2.62; C12 -1.50 1.75 2.83; H13 -1.46 2.83 3.03; H14 -1.53 1.24 3.82; C15 -0.20 1.37 2.10; H16 0.69 1.77 2.62; Ir(s) -1.61 -0.24 0.12; Ir(s) 1.26 -0.20 0.03; Ir(s) -0.16 -2.56 0.19; Ir(s) -4.29 -0.18 0.10; Ir(s) -2.91 2.22 0.08; Ir(s) -0.15 2.20 0.09"}, "run_times": ["a search for a fragment's poses with the learned potential PET-MAD (112 atoms): 961 s on 16 vCPUs (AMD EPYC).", "relaxations with a learned potential, and not DFT (112 atoms): 17 s on one shared H100.", "rev-vdW-DF2 relaxation of a slab, 3 runs (96 to 112 atoms): 58 to 195 s each on 16 vCPUs (AMD EPYC).", "rev-vdW-DF2 single point on a slab, with a search for lower electronic states, 3 runs (96 to 112 atoms): 30 to 670 s each on 16 vCPUs (AMD EPYC).", "r²SCAN+rVV10 single point on a slab, with a search for lower electronic states, 2 runs (96 to 112 atoms): 206 to 294 s each on 16 vCPUs (AMD EPYC).", "optB88-vdW single point on a slab, with a search for lower electronic states, 2 runs (96 to 112 atoms): 52 to 123 s each on 16 vCPUs (AMD EPYC).", "RPBE single point on a slab, with a search for lower electronic states, 2 runs (96 to 112 atoms): 39 to 88 s each on 16 vCPUs (AMD EPYC).", "rev-vdW-DF2 force constants of an adsorbate by finite differences in the DFT code, 3 runs (112 atoms): 780 to 1,106 s each on 16 vCPUs (AMD EPYC)."]}